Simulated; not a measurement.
{"formula": "Fe5Pt6Ga", "space_group": "Immm", "property": "electric field gradients and quadrupole couplings", "method": {"name": "r²SCAN", "program": "dft", "known_error": "These runs use the DFT code's usual PAW data, as the ground state did."}, "notes": ["The gradients are for atoms at rest. Vzz is the tensor's principal value of largest size. A coupling is the size of eQVzz/h, for the isotope's tabulated quadrupole moment Q (Stone, IAEA, INDC(NDS)-0833, 2021). A site's number counts its element's sites in the structure's order.", "Spin–orbit coupling is left out, which can move the gradients at and beside Pt. In our tests it moved some heavy elements' by next to nothing, and Bi's in Bi₂Se₃ by over half.", "The gradients are those of the magnetic state, whose order, uneven filling of the orbitals or slight distortion can give a site a gradient or an asymmetry that the structure's symmetry forbids. Where it makes a site's atoms differ, the largest is given. An NQR line leaves out the hyperfine field of that order, which would split it.", "The remaining notes are on the crystal's structure and ground state.", "r²SCAN puts the magnetic metals Cr, Fe and Co too low in energy beside many of their compounds, so one that has been made can seem unstable, most of all where that element is among its competing phases.", "r²SCAN can give a metal moments that are too large, or that the real one lacks, and can choose the wrong order."], "caution": "Some of these results are doubtful; see the notes after them.", "values": {"sites": {"Fe1": {"Vzz_1e21_V_per_m2": 4.07, "asymmetry": 0.41}, "Fe2": {"Vzz_1e21_V_per_m2": 2.09, "asymmetry": 0.83}, "Fe3": {"Vzz_1e21_V_per_m2": 5.34, "asymmetry": 0.11}, "Pt1": {"Vzz_1e21_V_per_m2": 11.3, "asymmetry": 0.67, "Vzz_axis": "along b"}, "Pt2": {"Vzz_1e21_V_per_m2": 9.19, "asymmetry": 0.45, "Vzz_axis": "at 29° to its shortest bond (to Fe)"}, "Ga": {"Vzz_1e21_V_per_m2": 1.9, "asymmetry": 0.57, "isotope": "69Ga", "quadrupole_coupling_size_MHz": 7.84, "highest_NQR_line_MHz": 4.13}}}, "structure": {"cell": {"a": 3.905, "b": 7.335, "c": 11.771}, "sites": [["Fe", "2a", 0, 0, 0], ["Fe", "4i", 0, 0, 0.3204], ["Fe", "4j", 0.5, 0, 0.1573], ["Pt", "4h", 0, 0.2373, 0.5], ["Pt", "8l", 0, 0.2556, 0.1676], ["Ga", "2d", 0.5, 0, 0.5]], "relaxed_in": "r²SCAN", "starting_structure": "a calculated one from the Alexandria database"}, "ground_state": {"method": "r²SCAN", "program": "dft", "energy_above_hull_meV_per_atom": 8, "magnetic_order": "ferromagnetic"}, "notes_on_the_results": {"notes": ["By Löwdin's projections in the DFT code, Pt1's d orbitals hold 9.05 electrons, and dxy + dx²−y² − (dxz + dyz)/2 − dz² is −0.05, with z along the axis of Vzz; Pt2's d orbitals hold 9.05 electrons, and dxy + dx²−y² − (dxz + dyz)/2 − dz² is −0.02, with z along the axis of Vzz. These counts move charge from anions to cations, so they compare only between sites with like neighbours, and to about 0.03 electron. A positive imbalance makes Vzz more positive, but uneven p orbitals, which aren't counted, often outweigh it.", "The gradient at Pt1 and Pt2 is what is left of large parts that cancel.", "At Fe1, Fe2, Fe3 and Ga, a coarser mesh of k-points may change the gradient by up to a quarter, or by 0.04 × 10²¹ V/m² where it is small.", "We haven't compared a gradient at Pt1 and Pt2 with measurement, so the known error doesn't cover it.", "Where the asymmetry is near 1, Vzz's sign and axis say little."]}, "run_times": {"this_property": ["r²SCAN single point with electric field gradients (12 atoms, 1,152 k-points, spin-polarised): 2.9 min on 16 vCPUs (Intel Xeon).", "r²SCAN single point with electric field gradients on a coarser k-mesh as a check (12 atoms, 540 k-points, spin-polarised): 3.3 min on 4 vCPUs (Intel Xeon).", "r²SCAN single point (12 atoms, 540 k-points, spin-polarised): 65 s on 16 vCPUs (Intel Xeon).", "Together these used 76 vCPU-minutes."]}}